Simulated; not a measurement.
{"formula": "LuBiO2", "space_group": "R-3m", "property": "band gap", "method": {"name": "HSE06, without phonons or spin–orbit coupling, but for the values that name the coupling", "program": "dft", "known_error": "In our tests HSE06 closed several narrow gaps, of up to 0.3 eV, and an optical one of 0.75 eV. A zero can also be false where the real crystal has a lower symmetry."}, "notes": ["The calculation keeps the crystal's symmetry, so it could miss a gap that needs orbitals or charges to order, or atoms to pair."], "structure": {"cell": {"a": 3.426, "c": 20.675}, "sites": [["Lu", "3a", 0, 0, 0], ["Bi", "3b", 0, 0, 0.5], ["O", "6c", 0, 0, 0.3846]], "relaxed_in": "r²SCAN", "starting_structure": "a calculated one from the Alexandria database"}, "values": {"band_gap_eV": 0.0, "band_gap_with_spin_orbit_eV": 0.0}, "ground_state": {"method": "r²SCAN", "program": "dft", "energy_above_hull_meV_per_atom": 114, "band_gap_eV": 0.0, "band_gap_with_spin_orbit_eV": 0.0, "magnetic_order": "none"}, "notes_on_the_results": {"notes": ["When HSE06 is made self-consistent with spin–orbit coupling, there is still no gap."]}, "run_times": {"this_property": ["HSE06 single point with band energies (4 atoms, 256 k-points, bands at 8 k-points): 53 s on 16 vCPUs (AMD EPYC).", "r²SCAN+SOC single point with band energies (4 atoms, 400 k-points, with a search for the band edges over many further k-points): 6 s on 16 vCPUs (AMD EPYC).", "HSE06+SOC single point with band energies (4 atoms, 256 k-points, bands at 3 k-points): 2.4 min on 16 vCPUs (AMD EPYC).", "Together these used 54 vCPU-minutes."]}}